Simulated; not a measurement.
{"series": "W(CH2)(CH3)5*, on the clean faces of conductors", "what_changes": "the face", "about": "These values are gathered from the members' own records, and the series may have further members that aren't given here. A pair of members is compared in the methods that have both. The methods disagree on it if two put it in opposite orders, each by more than any stated margin, and it's otherwise too close to tell if one is within that margin. Signs are counted likewise. A percentage is null where the mean size is within the margin. Agreement between methods doesn't show that they're right.", "quantities": [{"quantity": "the energy of W(solid) + 6 CH4(g) → W(CH2)(CH3)5* + 3.5 H2(g), in eV", "methods_and_checks": ["Plane-wave PAW DFT. rev-vdW-DF2 made the structures and vibrations, from starts that learned potentials proposed, and r²SCAN+rVV10, optB88-vdW and RPBE are single points on those structures. optB88-vdW is close kin to rev-vdW-DF2, so their agreement shows little, and RPBE has no dispersion, so it binds large fragments too weakly. A star marks what is adsorbed. Each fragment is alone in its cell on a clean face, where a film that grows is crowded and rough. Energies are electronic, with no zero-point energy unless they say so. Against 9 binding energies of H, O and small molecules on Ru, Rh and Ir, derived from measurements, the mean absolute error was 0.33 eV (29% of the mean size) in rev-vdW-DF2, 0.49 (43%) in r²SCAN+rVV10, 0.33 (29%) in optB88-vdW and 0.29 (25%) in RPBE. In rev-vdW-DF2, all of them were too strong. RPBE's error is mostly that of NH₃ and two alkanes, which it binds too weakly or not at all. In rev-vdW-DF2, 7 differences between them of over 0.2 eV (0.61 on average) were 25% off, and 100% had the right sign. So rev-vdW-DF2 missed our pass mark (0.2 eV and 25%, with differences under 50% off and 85% right in sign). Trends between faces are barely tested. No measured case had a halogen, a precursor or a large ligand, or was on Mo or a compound. In all 26 whole reactions that were checked against tabulated enthalpies (of metal halides, carbonyls and RuO₄), all four methods put the way from the gaseous precursor to the film too far uphill, by a mean 1.6 to 1.9 eV a molecule (47% to 57% of the mean size). Their spread doesn't show this error, and how it's shared among the steps is unknown."], "members": [{"member": "W(110)", "note": "In DFT 3 of its 4 starts didn't stay whole, and the lowest of those became W(CH3)3(CH)* + 2 CH3* + H*, so this minimum may be a high and short-lived one, whose energy is no guide to how strongly the face binds it.", "rev-vdW-DF2": 3.9, "r²SCAN+rVV10": 3.69, "optB88-vdW": 4.08, "RPBE": 6.84}, {"member": "tetragonal WSi₂(112)", "note": "In DFT 2 of its 3 starts didn't stay whole, and the lowest of those became W(CH3)4* + CH3* + CH2*, so this minimum may be a high and short-lived one, whose energy is no guide to how strongly the face binds it.", "rev-vdW-DF2": 6.12, "r²SCAN+rVV10": 6.31, "optB88-vdW": 5.77, "RPBE": 7.8}], "agreement": {"margin": 0.05, "all methods but RPBE": {"on_each_member's_sign": {"agree": 2, "disagree": 0}, "on_each_pair's_order": {"agree": 1, "disagree": 0}}, "all methods": {"on_each_member's_sign": {"agree": 2, "disagree": 0}, "on_each_pair's_order": {"agree": 1, "disagree": 0}}, "r²SCAN+rVV10 against rev-vdW-DF2": {"on_each_member's_sign": {"agree": 2, "disagree": 0}, "on_each_pair's_order": {"agree": 1, "disagree": 0}, "mean_difference": -0.01, "mean_absolute_difference_as_percent_of_the_mean_size": 4.0, "mean_absolute_difference_in_changes_between_members_as_percent_of_their_mean_size": 18.0}, "optB88-vdW against rev-vdW-DF2": {"on_each_member's_sign": {"agree": 2, "disagree": 0}, "on_each_pair's_order": {"agree": 1, "disagree": 0}, "mean_difference": -0.085, "mean_absolute_difference_as_percent_of_the_mean_size": 5.3, "mean_absolute_difference_in_changes_between_members_as_percent_of_their_mean_size": 23.9}, "RPBE against rev-vdW-DF2": {"on_each_member's_sign": {"agree": 2, "disagree": 0}, "on_each_pair's_order": {"agree": 1, "disagree": 0}, "mean_difference": 2.31, "mean_absolute_difference_as_percent_of_the_mean_size": 46.1, "mean_absolute_difference_in_changes_between_members_as_percent_of_their_mean_size": 56.8}}}]}